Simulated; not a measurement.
{"formula": "Hf2Pd4Au3", "space_group": "C2/m", "property": "plasma frequency and Fermi velocity", "method": {"name": "r²SCAN", "program": "The DFT code and BoltzTraP2 26.3.1", "known_error": "In our tests on 28 metals, its plasma frequencies missed the measured ones by 13% in the median and were mostly too high, most of all in the magnets Fe and FeSn, at 1.7 and 2.6 times the measured."}, "notes": ["BoltzTraP2 interpolated the bands from 2896 irreducible k-points. The sums over the Fermi surface are at 300 K, without spin–orbit coupling. The plasma frequency is Drude's, unscreened. All electrons are taken to have one mean free path λ, which isn't calculated. Correlations that make electrons heavier are left out."], "structure": {"cell": {"a": 9.009, "b": 4.031, "c": 8.632, "beta": 107.39}, "sites": [["Hf", "4i", 0.3304, 0, 0.7776], ["Pd", "4i", 0.0017, 0, 0.3255], ["Pd", "4i", 0.3333, 0, 0.1076], ["Au", "2a", 0, 0, 0], ["Au", "4i", 0.3349, 0, 0.4423]], "relaxed_in": "r²SCAN", "starting_structure": "a calculated one from the Alexandria database"}, "values": {"plasma_frequency_eV": 3.65, "rms_fermi_velocity_1e5_m_per_s": 4.53, "resistivity_times_mean_free_path_1e-16_ohm_m2": 18.0, "lowest_plasma_frequency_eV": 3.18, "highest_plasma_frequency_eV": 4.03, "resistivity_times_mean_free_path_along_best_axis_1e-16_ohm_m2": 14.7, "resistivity_times_mean_free_path_along_worst_axis_1e-16_ohm_m2": 23.3}, "ground_state": {"method": "r²SCAN", "program": "dft", "energy_above_hull_meV_per_atom": 9, "magnetic_order": "none"}, "notes_on_the_results": {"notes": ["The plasma frequency is 4.03 eV along b, 3.69 at 2° from [10−1] and 3.18 at 5° from [101], with a root mean square of 3.65. On their own k-mesh, these sums have 0.41 states per eV and atom at the Fermi level.", "The resistivity times λ is 14.7 × 10⁻¹⁶ Ω m² along b, 17.9 along [10−1] and 23.3 at 3° from [101], with a harmonic mean of 18.0."]}, "run_times": {"this_property": ["r²SCAN single point with band energies, 9 runs (9 atoms, 300 k-points): from 18 s (bands at 320 k-points) to 37 s (bands at 1,231 k-points) on 16 vCPUs, summing to 3.9 min.", "BoltzTraP2, band interpolation and Boltzmann transport, 4 runs (9 atoms, 4 bands): from 3 s (163 irreducible k-points) to 38 s (2,896 irreducible k-points) on 4 vCPUs (Intel Xeon), summing to 54 s.", "Together these used 65 vCPU-minutes."]}}